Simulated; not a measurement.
{"formula": "BaCu2SnSeS3", "space_group": "P1", "property": "surface energy and band edges", "of": {"face": "(1 -1 0)", "terminations": ["Cu, with SeS at 0.25 Å beneath it as cut", "Cu, with 2 S at 0.20 Å beneath it as cut"]}, "method": {"name": "r²SCAN+rVV10 on a slab, with HSE06 for the band edges that are marked so", "program": "dft", "known_error": "In our tests on ten faces, ionisation energies were on average 0.4 eV off in HSE06 and 0.8 in r²SCAN, and up to 1.1 and 1.7 too low (MgO), and seven faces' affinities 0.3 and 0.4 eV off on average, and up to 0.9 and 1.2; the surface energy is untested."}, "notes": ["The cut breaks 6.3 Ba–S (3.26 to 3.34 Å), 4.2 Cu–S (2.28 to 2.29 Å) and 2.1 Ba–Se (3.28 Å) bonds per nm², for the two new faces together.", "The slab's two sides differ, so its energy and stress are their means, and any pair of numbers is in the order of the terminations.", "The slab is bare and stoichiometric. A learned potential (PET-OMat) chose its cut and starting positions, from which r²SCAN+rVV10 relaxed it, with its middle held. A reconstruction may have been missed.", "The values leave out spin–orbit coupling.", "The remaining notes are on the crystal's structure and ground state.", "r²SCAN+rVV10 puts Cu's and Ag's filled d levels too high, so such a compound's gap is typically 0.6 to 1.1 eV too narrow, and can close."], "caution": "The crystal's structure or ground state is in some doubt; see the notes after the results.", "values": {"mean_surface_energy_J_per_m2": 0.42, "ionisation_energy_eV": [5.22, 5.27], "electron_affinity_eV": [4.1, 4.15], "ionisation_energy_hse06_eV": [5.76, 5.82], "electron_affinity_hse06_eV": [3.8, 3.85], "mean_tensile_surface_stress_averaged_over_directions_N_per_m": 0.6, "outer_atoms_move_out_from_slab_middle_A": [{"Cu": -0.55}, {"Cu": -0.53}]}, "structure": {"cell": {"a": 6.273, "b": 6.442, "c": 6.338, "alpha": 60.68, "beta": 60.45, "gamma": 79.04}, "sites": [["Ba", "1a", 0, 0, 0], ["Cu", "1a", 0.1981, 0.6132, 0.6552], ["Cu", "1a", 0.7738, 0.3732, 0.4918], ["Sn", "1a", 0.4936, 0.4932, 0.0094], ["Se", "1a", 0.4927, 0.8483, 0.5853], ["S", "1a", 0.1379, 0.4909, 0.4174], ["S", "1a", 0.5048, 0.1598, 0.9288], ["S", "1a", 0.8502, 0.4955, 0.0648]], "relaxed_in": "r²SCAN+rVV10", "starting_structure": "a calculated one from the Open Quantum Materials Database", "slab": {"atoms": 40, "thickness_A": 20.2, "surface_cell": {"a": 6.34, "b": 7.56, "gamma": 89.3}}}, "ground_state": {"method": "r²SCAN+rVV10", "program": "dft", "energy_above_hull_meV_per_atom": 34, "magnetic_order": "none"}, "notes_on_the_results": {"notes": ["The remaining notes are on the crystal's structure and ground state.", "The crystal's relaxation moved far from the starting structure."]}, "run_times": {"this_property": ["The learned potential PET-OMat, first guess at the structure, which DFT may not use (8 atoms): 8 s on 4 vCPUs (Intel Xeon).", "The learned potential PET-OMat, screening and relaxations of candidate slabs, 3 runs (at most 128 atoms): from 67 s (1 face) to 2.9 min (13 faces) on 16 vCPUs (Intel Xeon), summing to 5.7 min.", "r²SCAN+rVV10 single point, 11 runs: from 7 s (16 atoms, 40 k-points) to 45 s (64 atoms, 8 k-points, cell with vacuum) on 16 vCPUs, summing to 4.8 min.", "r²SCAN+rVV10 single point, 4 runs: from 13 s (8 atoms, 72 k-points) to 47 s (24 atoms, 4 k-points, cell with vacuum) on 4 vCPUs, summing to 1.8 min.", "r²SCAN+rVV10 relaxation in a fixed cell, 6 runs (cell with vacuum): from 17 s (24 atoms, 9 k-points, 5 steps) to 76 s (64 atoms, 6 k-points, 6 steps) on 16 vCPUs, summing to 4.1 min.", "r²SCAN+rVV10 single point with band energies, 3 runs (cell with vacuum): from 54 s (40 atoms, 12 k-points, bands at 20 k-points) to 2.1 min (64 atoms, 8 k-points, bands at 17 k-points) on 16 vCPUs (AMD EPYC), summing to 4.2 min.", "r²SCAN+rVV10 single point with band energies, 2 runs (8 atoms, bands at 1 k-point): 16 s (48 k-points) and 30 s (5×5×5 k-mesh) on 4 vCPUs (Intel Xeon).", "HSE06 single point with band energies (8 atoms, 5×5×5 k-mesh, bands at 4 k-points): 37 s on 16 vCPUs (AMD EPYC).", "HSE06 single point, 3 runs (4 k-points, cell with vacuum): from 31 s (24 atoms) to 2.4 min (48 atoms) on 16 vCPUs, summing to 3.4 min.", "Together these used 6.3 vCPU-hours.", "These runs were for 3 cuts of its faces together."]}}